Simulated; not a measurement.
{"material": "amorphous Hf oxynitride with 31% N", "nominal_atomic_percent": {"Hf": 36.61, "N": 19.65, "O": 43.74}, "how_its_cells_were_made": "The learned potential PET-MAD-S 1.6 cooled 6 melts of about 102 atoms (starting temperature 4300 to 4500 K) at 95 to 300 K/ps, with its pressure corrected to DFT's, to 45% of their starting temperature, and then to 300 K in a few ps. VASP, in r²SCAN+rVV10 without spin, then relaxed each glass's atoms and volume at 0 K. Springs kept the hot anions from pairing. So fast a quench leaves more disorder than a real glass has, and the composition may really crystallise or unmix.", "cell": "Number 4 of 6. One cell's values scatter about the glass's.", "atoms_in_the_cell": {"Hf": 38, "N": 20, "O": 46}, "structure": {"method": "A learned potential's quench, last relaxed in r²SCAN+rVV10 by our DFT code.", "cubic_cell_side_angstrom": 10.821, "positions_angstrom": {"Hf": [[4.17, 3.79, 3.81], [2.53, 5.49, 9.14], [6.27, 1.27, 10.04], [1.01, 9.09, 2.11], [4.85, 6.03, 6.48], [7.48, 6.02, 8.03], [9.39, 3.19, 9.25], [8.92, 2.45, 1.62], [0.39, 7.75, 9.83], [2.25, 10.61, 9.5], [4.89, 3.1, 7.57], [1.51, 2.67, 7.04], [4.64, 9.35, 4.09], [7.76, 9.55, 2.59], [9.78, 9.17, 7.27], [0.25, 4.81, 1.16], [9.4, 6.96, 4.3], [5.99, 4.54, 10.71], [7.49, 0.89, 6.81], [1.9, 8.49, 6.23], [4.29, 9.93, 1.05], [4.04, 8.14, 8.81], [5.79, 1.72, 2.4], [10.49, 5.83, 7.02], [6.25, 6.56, 3.42], [2.36, 0.91, 3.85], [10.08, 0.42, 4.61], [3.92, 6.75, 1.06], [9.41, 10.41, 10.12], [7.74, 3.71, 5.04], [7.01, 8.55, 6.0], [7.02, 8.3, 10.01], [4.29, 10.81, 6.92], [3.33, 2.93, 0.24], [8.39, 6.26, 0.97], [0.09, 3.71, 4.27], [0.97, 1.17, 1.06], [2.03, 6.25, 3.83]], "N": [[0.84, 1.84, 5.07], [2.47, 7.44, 10.14], [4.11, 5.22, 10.56], [7.0, 2.45, 0.83], [9.0, 4.71, 7.93], [2.04, 1.64, 10.11], [3.21, 6.73, 7.47], [5.95, 10.33, 5.8], [2.95, 9.48, 7.71], [7.27, 6.14, 10.05], [7.51, 8.14, 4.02], [5.88, 10.43, 2.61], [9.87, 1.36, 0.12], [5.78, 4.93, 7.96], [7.82, 8.2, 1.07], [8.83, 7.38, 6.5], [6.1, 7.86, 7.94], [2.14, 10.09, 0.59], [0.63, 0.11, 2.95], [9.28, 4.19, 0.39]], "O": [[2.87, 7.93, 4.58], [4.89, 8.03, 2.47], [3.16, 10.35, 5.25], [3.15, 9.96, 2.81], [4.21, 4.23, 5.81], [6.65, 5.53, 5.21], [2.08, 7.15, 2.05], [6.32, 3.32, 3.67], [5.29, 7.65, 5.19], [7.28, 10.36, 10.36], [8.22, 5.89, 2.97], [5.03, 8.14, 10.77], [0.35, 9.83, 5.88], [4.32, 10.23, 9.69], [4.23, 1.75, 3.91], [2.53, 1.98, 2.01], [10.52, 9.25, 0.57], [1.8, 4.31, 0.12], [0.14, 5.55, 3.11], [10.39, 6.66, 0.56], [2.16, 4.18, 3.84], [0.88, 4.35, 6.23], [3.36, 1.72, 6.83], [9.02, 8.32, 9.21], [10.2, 8.46, 3.25], [0.2, 2.98, 2.13], [2.89, 3.76, 8.19], [0.63, 6.88, 5.28], [4.72, 1.06, 0.73], [8.59, 10.08, 5.75], [6.52, 2.68, 6.32], [8.7, 0.53, 2.93], [9.05, 3.17, 3.54], [4.63, 3.46, 1.77], [0.46, 7.78, 7.67], [4.99, 2.88, 9.7], [7.74, 2.17, 8.87], [0.01, 2.33, 8.21], [6.14, 5.75, 1.51], [9.48, 4.98, 5.23], [0.53, 5.74, 8.98], [8.73, 10.71, 8.15], [8.83, 1.86, 5.65], [0.32, 9.89, 9.0], [5.67, 1.06, 8.02], [4.12, 5.78, 3.3]]}}, "density": {"method": "The volume that VASP's r²SCAN+rVV10 gave after the learned potential's quench.", "known_error": "It was 4% from the measured density (root mean square) in 45 oxide glasses and dense films.", "g_per_cm3": 10.2}, "thermal_conductivity": {"method": "Calculated by the harmonic theory of Allen and Feldman, in r²SCAN+rVV10 without spin, by our plane-wave PAW DFT code. That relaxed the cell's atoms again at its volume, to 0.003 eV/Å, and found its force constants by perturbation theory, at 500 eV and Γ. They were interpolated to 4×4×4 wavevectors, with the long-ranged forces of the Born charges. A mode's diffusivity sums its couplings to the others by the heat flux, and we gave that sum's delta function a Gaussian's standard deviation of 1.1 meV, which is four spacings of the lower half of the modes. The modes have Bose–Einstein statistics, and the structure is frozen at every temperature. Anharmonicity, the long free paths of sound waves, any electrons' heat and a film's interfaces are left out.", "known_error": "It usually reads low, and it failed its check on films. For about 55 bulk oxide glasses at room temperature, it gave a median 0.8 of the measured value, and 0.65 to 1.1 for eight in ten. About a quarter of those were measured as diffusivities, which we multiplied by our own heat capacities. For 19 oxide and nitride films the median was 0.8 too, but that range was 0.5 to 1.6, and it predicted the changes between one laboratory's films no better than assuming none. In–Zn and In–Ga–Zn oxides read 0.45 to 0.75, and no oxide of Hf or Zr could be checked. Other temperatures are nearly unchecked, and the cold values can be much lower still, as Si₃N₄'s was at 100 K.", "cautions": ["Some of these results are doubtful; see the notes after them."], "at_300_k_w_per_m_k": 0.887, "along_x_y_and_z_at_300_k_w_per_m_k": [0.902, 0.906, 0.852], "by_temperature_w_per_m_k": {"100 K": 0.436, "150 K": 0.597, "200 K": 0.723, "250 K": 0.818, "300 K": 0.887, "400 K": 0.974, "500 K": 1.02, "600 K": 1.05}, "notes_on_the_results": {"cautions": ["In this cell, some interpolated modes away from Γ are imaginary, and are left out."]}}, "dielectric_response": {"method": "Perturbation theory in r²SCAN+rVV10 by our DFT code, on a shifted 2×2×2 mesh, with the ions' part from the harmonic modes at Γ. One soft mode can dominate that part in a cell.", "known_error": "These weren't themselves checked against measurements. In 356 oxide cells both constants were a median 2% above those of a method in VASP, whose static constant erred by about 25% against measured oxides. That one was 1.6 to 1.8 times too high for five of nine films with much La or Zr, and only 0.4 to 0.6 of the four highest measured constants, those of Nb₂O₅, SrTa₂O₆, LaLuO₃ and a bismuth borate.", "electronic_dielectric_constant": 5.62, "static_dielectric_constant": 30.3, "mean_born_charges_e": {"Hf": 4.97, "N": -3.27, "O": -2.68}}, "notes_on_the_results": {"remarks": ["1 of the 6 melts showed Bragg peaks at first, and ended amorphous only when cooled again, faster."]}, "run_times": ["r²SCAN+rVV10 relaxation, perturbation theory with a field and Allen–Feldman sums in our DFT code (104 atoms): 993 s on 16 vCPUs (AMD EPYC)."]}